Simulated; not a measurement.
{"formula": "SrPdAuAl2", "space_group": "P4/nmm", "property": "electric field gradients and quadrupole couplings", "method": {"name": "r²SCAN", "program": "dft", "known_error": "In our tests on 74 crystals, 83 quadrupole couplings of various elements lay typically 10% from the measured ones, and within 25% four times in five, though small ones can be far off."}, "notes": ["Spin–orbit coupling is left out, which can move the gradients at and beside Au. In our tests it moved some heavy elements' by next to nothing, and Bi's in Bi₂Se₃ by over half."], "caution": "Some of these results are doubtful; see the notes after them.", "values": {"sites": null}, "structure": {"origin_choice": 2, "cell": {"a": 4.478, "c": 10.274}, "sites": [["Sr", "2c", 0.25, 0.25, 0.2429], ["Pd", "2a", 0.75, 0.25, 0], ["Au", "2c", 0.25, 0.25, 0.6344], ["Al", "2b", 0.75, 0.25, 0.5], ["Al", "2c", 0.25, 0.25, 0.8887]], "relaxed_in": "r²SCAN", "starting_structure": "a calculated one from the Open Quantum Materials Database"}, "ground_state": {"method": "r²SCAN", "program": "dft", "energy_above_hull_meV_per_atom": 24, "magnetic_order": "none"}, "notes_on_the_results": {"notes": ["The gradients are for atoms at rest. Vzz is the tensor's principal value of largest size, in 10²¹ V/m², and η its asymmetry. C_Q is the size of eQVzz/h, for ¹⁹⁷Au, which has spin 3/2 and Q = +547 mb (Stone, IAEA, INDC(NDS)-0833, 2021). A site's number counts its element's sites in the structure's order. None is given as a value, since a gradient at Au didn't settle.", "The gradient at Au didn't settle, since its Vzz of about +0.83 changes by 0.25 on a coarser mesh of k-points.", "Vzz at other sites: Sr +1.10, Pd +9.55, Al1 −0.41, Al2 −0.47.", "At another element's site that isn't called unsure, a coarser mesh of k-points may change the gradient by up to a quarter, or by 0.04 × 10²¹ V/m² where it is small."]}, "run_times": {"this_property": ["r²SCAN single point with electric field gradients, 2 runs (10 atoms, 800 eV cutoff): 23 s (968 k-points) and 35 s (1,960 k-points) on 16 vCPUs (AMD EPYC)."]}}